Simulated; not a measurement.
{"formula": "AgCuSnF6", "space_group": "P-31c", "property": "magnetic moments under pressure", "method": {"name": "r²SCAN, from cells of slightly less and more volume with the shape and atoms relaxed, at 0 K", "program": "dft", "known_error": "In our tests of r²SCAN on three strongly magnetic metals, the net moment's fall with pressure was within 12% of the measured one in two of them, but three times too small in YFe₂, and in 29 crystals whose d ln m/d ln V was 1 or more, another meta-GGA found no magnetic order in half, and typically differed by a factor of two in the rest."}, "notes": ["The values leave out spin–orbit coupling.", "The remaining notes are on the crystal's structure and ground state.", "Without a U, r²SCAN can turn an insulating oxide or halide with moments into a metal.", "r²SCAN can give a metal moments that are too large, or that the real one lacks, and can choose the wrong order."], "caution": "Some of these results are doubtful; see the notes after them.", "values": {"log_moment_slope_with_log_volume": null, "hydrostatic_bulk_modulus_GPa": 34.7}, "structure": {"cell": {"a": 5.628, "c": 9.811}, "sites": [["Ag", "2b", 0, 0, 0], ["Cu", "2c", "1/3", "2/3", 0.25], ["Sn", "2d", "2/3", "1/3", 0.25], ["F", "12i", 0.0307, 0.3803, 0.6384]], "relaxed_in": "r²SCAN", "starting_structure": "a calculated one from the Alexandria database"}, "ground_state": {"method": "r²SCAN", "program": "dft", "energy_above_hull_meV_per_atom": 120, "magnetic_order": "ferromagnetic", "kind_of_order_is_decided_in_this_method": false}, "notes_on_the_results": {"notes": ["With 2% less and more volume (steps of 0.02 in ln V), and the shape and atoms relaxed, in the same magnetic order, the pressure changes by +0.73 and −0.66 GPa, which is a bulk modulus of 34.7 GPa. Each 1% of volume changes a by 0.01% and c by 0.98%.", "The moments are too weak for a slope, at 0.008 μB per atom. From the squeezed cell to the stretched one, the integral of the spin density's size is 0.008, 0.008 and 0.008 μB per atom.", "Its elastic constants didn't settle whether the structure is mechanically stable, and these results are for it with its symmetry kept.", "The remaining notes are on the crystal's structure and ground state.", "The magnetic order is undecided, since the lowest states are too close to rank with confidence."]}, "run_times": {"this_property": ["r²SCAN relaxation in a fixed cell, 5 runs (18 atoms, 405 k-points, spin-polarised): from 26 s (2 steps) to 52 s (4 steps) on 16 vCPUs (AMD EPYC), summing to 3.1 min."]}}